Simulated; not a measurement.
{"formula": "NbRuAs", "space_group": "P-62m", "property": "plasma frequency and Fermi velocity", "method": {"name": "r²SCAN", "program": "The DFT code and BoltzTraP2 26.3.1", "known_error": "In our tests on 28 metals, its plasma frequencies missed the measured ones by 13% in the median and were mostly too high, most of all in the magnets Fe and FeSn, at 1.7 and 2.6 times the measured."}, "notes": ["BoltzTraP2 interpolated the bands from 351 irreducible k-points. The sums over the Fermi surface are at 300 K, without spin–orbit coupling. The plasma frequency is Drude's, unscreened. All electrons are taken to have one mean free path λ, which isn't calculated. Correlations that make electrons heavier are left out.", "These are the figures of the magnetic order that is given, and can change much with that order."], "caution": "The crystal's structure or ground state is in some doubt; see the notes after the results.", "values": {"plasma_frequency_eV": 1.9, "rms_fermi_velocity_1e5_m_per_s": 1.69, "resistivity_times_mean_free_path_1e-16_ohm_m2": 26.9, "lowest_plasma_frequency_eV": 1.77, "highest_plasma_frequency_eV": 2.14, "resistivity_times_mean_free_path_along_best_axis_1e-16_ohm_m2": 24.1, "resistivity_times_mean_free_path_along_worst_axis_1e-16_ohm_m2": 28.5, "spin_polarisation_of_current_percent": 15}, "structure": {"cell": {"a": 6.415, "c": 3.882}, "sites": [["Nb", "3f", 0.4132, 0, 0], ["Ru", "3g", 0.7472, 0, 0.5], ["As", "1a", 0, 0, 0], ["As", "2d", "1/3", "2/3", 0.5]], "relaxed_in": "r²SCAN", "starting_structure": "a calculated one from the Open Quantum Materials Database"}, "ground_state": {"method": "r²SCAN", "program": "dft", "energy_above_hull_meV_per_atom": 115, "magnetic_order": "ferromagnetic"}, "notes_on_the_results": {"notes": ["The plasma frequency is 1.77 eV in the ab plane and 2.14 along c, with a root mean square of 1.90.", "The resistivity times λ is 28.5 × 10⁻¹⁶ Ω m² in the ab plane and 24.1 along c, with a harmonic mean of 26.9.", "The mean plasma frequency is 1.44 eV for the majority spin and 1.24 eV for the minority spin, which add in squares. In these sums the two spins have 0.60 and 0.14 states per eV and atom, with root-mean-square velocities of 1.42 and 2.51 × 10⁵ m/s. With one relaxation time, the current's spin polarisation is 15%, in favour of the majority spin.", "The remaining notes are on the crystal's structure and ground state.", "The crystal lies 115 meV per atom above another structure of this formula, one built by analogy with a form of NbRuSb, in space group F-43m.", "DFT often gives a metal weak moments that the real one lacks, so this one's may not be real."]}, "run_times": {"this_property": ["r²SCAN single point with band energies, 5 runs (9 atoms, 832 k-points, spin-polarised): from 23 s (bands at 70 k-points) to 56 s (bands at 320 k-points) on 16 vCPUs (Intel Xeon), summing to 3.7 min.", "BoltzTraP2, band interpolation and Boltzmann transport, 3 runs (9 atoms, 11 bands): from 5 s (126 irreducible k-points) to 6 s (351 irreducible k-points) on 4 vCPUs (AMD EPYC), summing to 17 s.", "Together these used 60 vCPU-minutes."]}}